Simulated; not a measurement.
{"formula": "Ca2YRuO6", "space_group": "Pc", "property": "refractive index and optical absorption", "method": {"name": "r²SCAN by independent particles, moved to HSE06's gap, without excitons, local fields, phonons or spin–orbit coupling", "program": "dft", "known_error": "We have no test on magnets, and in our tests on 54 other crystals with direct gaps over 1.2 eV, it missed the refractive index measured below the gap by 3% on average."}, "notes": ["In a magnet one shift for all transitions is crude, and those within an ion's own shell, which colour many such crystals, are missing.", "The onsets share the error of HSE06's gap. In our one test on a magnet of a 4d or 5d metal HSE06's gap was about 2 eV wider than the measured one, and in 44 magnetic insulators of 3d metals it missed by 0.7 eV on average.", "The remaining notes are on the crystal's structure and ground state.", "r²SCAN can choose the wrong magnetic order, or give one to a crystal that really has none."], "caution": "The crystal's structure or ground state is in some doubt; see the notes after the results.", "values": {"refractive_index_at_long_wavelengths": 2.18, "electronic_permittivity": 4.75, "refractive_index_at_589_nm": 2.29, "refractive_index_at_589_nm_by_polarisation": {"at 54° from a": 2.24, "at 19° from c": 2.31, "along b": 2.32}, "birefringence_at_long_wavelengths": 0.06, "birefringence_at_589_nm": 0.08, "abbe_number": 11, "onset_of_direct_absorption_at_1_per_μm_eV": 2.95, "onset_above_band_gap_eV": 0.06, "onset_of_direct_absorption_at_10_per_μm_eV": 3.15, "direct_absorption_at_589_nm_per_μm": 0, "efficiency_of_an_ideal_solar_cell_0.5_μm_thick_by_direct_absorption_percent": 4.9}, "structure": {"cell": {"a": 5.469, "b": 5.807, "c": 9.655, "beta": 124.6}, "sites": [["Ca", "2a", 0, 0.1899, 0], ["Ca", "2a", 0.2642, 0.2419, 0.746], ["Y", "2a", 0.5301, 0.318, 0.4901], ["Ru", "2a", 0.7632, 0.2495, 0.2459], ["O", "2a", 0.1267, 0.1922, 0.4729], ["O", "2a", 0.4179, 0.3137, 0.0184], ["O", "2a", 0.5272, 0.0804, 0.3049], ["O", "2a", 0.662, 0.4758, 0.8226], ["O", "2a", 0.8441, 0.0392, 0.6699], ["O", "2a", 0.9942, 0.4343, 0.1924]], "relaxed_in": "r²SCAN", "starting_structure": "a guess, made by putting other elements into another crystal's structure, and relaxing or resizing it with learned potentials"}, "ground_state": {"method": "r²SCAN", "program": "dft", "energy_above_hull_meV_per_atom": 13, "magnetic_order": "antiferromagnetic"}, "notes_on_the_results": {"notes": ["Every transition is moved up by 1.33 eV, which makes the least direct gap 2.94 eV, as in HSE06. The band gap in HSE06 is 2.89 eV, and without phonons nothing is absorbed between the two.", "The transition across r²SCAN's least direct gap is weak: its Kane energy 2|p|²/m is 0.01 eV, as a mean over polarisations. No transition at that point up to 3.0 eV higher has a mean Kane energy of 1 eV.", "The polarisations' onsets lie close together: their spread, from where one reaches 1 per μm to where all do, is 0.06 eV.", "Up to 10 eV, the mean ε₂, smoothed by 0.1 eV, has peaks of 2.7 at 3.3 eV, 5.2 at 4.4 eV, 4.8 at 7.2 eV and 6.2 at 8.7 eV.", "Sunlight (AM1.5G) offers 2.5 mA/cm² above the band gap of 2.89 eV, of which a film 500 nm thick on a mirror, with no reflection at its front, absorbs 2.1. With only the radiative loss of a perfect absorber with that gap, a film's efficiency would be 4.9%.", "The remaining notes are on the crystal's structure and ground state.", "Without a U, the gap in r²SCAN of a compound with moments on an open d shell can be several times too narrow.", "The ground state leaves out spin–orbit coupling, which is strong on Ru, and can change or remove the moments, and with them the order and any gap."]}, "run_times": {"this_property": ["HSE06 single point with band energies (40 atoms, 16 k-points, bands at 5 k-points, spin-polarised): 91 s on 32 vCPUs (AMD EPYC).", "r²SCAN single point with independent-particle optics (40 atoms, 75 k-points, 358 bands, k·p interpolation between the k-points, spin-polarised): 4.0 min on 16 vCPUs (AMD EPYC).", "r²SCAN single point with independent-particle optics (40 atoms, 75 k-points, 1 k-point for the optics, 135 empty bands, spin-polarised): 2.6 min on 16 vCPUs (AMD EPYC).", "Together these used 2.6 vCPU-hours."]}}